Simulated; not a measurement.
{"formula": "Cd2ZnSnF8", "space_group": "Cmmm", "property": "effective masses", "method": {"name": "r²SCAN without spin–orbit coupling or phonons, as the bare bands' conductivity masses, averaged over each edge's carriers at 300 K", "program": "The DFT code and BoltzTraP2 26.3.1", "known_error": "In our tests against HSE06 with spin–orbit coupling, r²SCAN's mean masses were 8% off for the electrons of 12 semiconductors and 13% off for the holes of nine, which were mostly too light."}, "notes": ["A carrier's mass is the harmonic mean over directions.", "The distance to the next band is the least at one k-point, among the states within 0.1 eV of the edge.", "Spin–orbit coupling on its heavy atoms can change the masses markedly.", "Coordinates of k are in the reciprocal axes of the conventional cell.", "The remaining notes are on the crystal's structure and ground state.", "The gap of a halide in r²SCAN is typically 25 to 35% too narrow, by our tests."], "structure": {"cell": {"a": 7.129, "b": 7.2, "c": 7.002}, "sites": [["Cd", "4k", 0, 0, 0.2358], ["Zn", "2b", 0.5, 0, 0], ["Sn", "2c", 0.5, 0, 0.5], ["F", "4i", 0, 0.2125, 0], ["F", "4j", 0, 0.1809, 0.5], ["F", "8o", 0.3107, 0, 0.2178]], "relaxed_in": "r²SCAN", "starting_structure": "a calculated one from the Alexandria database"}, "values": {"electron_mass_mₑ": 0.83, "electron_masses_by_direction_mₑ": {"along c": 0.78, "along a": 0.85, "along b": 0.86}, "electron_density_of_states_mass_mₑ": 1.5, "effective_density_of_conduction_states_at_300_K_per_cm3": 4.8e+19, "conduction_bottom_at": "zone-boundary point k = (0.5, 0.5, 0)", "distance_to_the_next_conduction_band_eV": 1.39, "hole_mass_mₑ": 1.9, "hole_masses_by_direction_mₑ": {"along b": 0.96, "along c": 2.1, "along a": 11}, "hole_density_of_states_mass_mₑ": 5.0, "effective_density_of_valence_states_at_300_K_per_cm3": 2.8e+20, "valence_top_at": "near k = (0.07, 0.62, 0.5)", "distance_to_the_next_valence_band_eV": 1.95}, "ground_state": {"method": "r²SCAN", "program": "dft", "energy_above_hull_meV_per_atom": 74, "magnetic_order": "none"}, "notes_on_the_results": {"notes": ["The remaining notes are on the crystal's structure and ground state.", "The crystal's relaxation began in space group P2/m with 12 atoms in the primitive cell, and ended within 0.03 Å of the higher symmetry of space group Cmmm."]}, "run_times": {"this_property": ["r²SCAN single point with band energies, 2 runs (12 atoms, 60 k-points): 14 s (bands at 1 k-point) and 22 s (bands at 87 k-points) on 4 vCPUs (Intel Xeon).", "r²SCAN single point with band energies, 4 runs (12 atoms, 60 k-points): from 11 s (bands at 305 k-points) to 21 s (bands at 263 k-points) on 16 vCPUs (Intel Xeon), summing to 56 s.", "BoltzTraP2, band interpolation and Boltzmann transport (12 atoms, 2 bands, 615 irreducible k-points): 7 s on 4 vCPUs (AMD EPYC).", "Together these used 18 vCPU-minutes."]}}